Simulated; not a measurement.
{"subject": "ZnO with Si on 2.08% of the Zn sites (8.8×10²⁰ cm⁻³)", "series": ["Dopants on 2.08% of the Zn sites of ZnO (8.8×10²⁰ cm⁻³)", "Si on Zn in ZnO"], "host": {"name": "ZnO", "space_group": "P6_3mc", "conventional_vectors_ang": {"a": [3.235, 0.0, 0.0], "b": [-1.618, 2.802, 0.0], "c": [0.0, 0.0, 5.212]}, "about": "Its lattice was relaxed beforehand in our DFT code, with r²SCAN.", "conduction_edge_at": "Γ", "valence_edge_at": "Γ"}, "cell": {"about": "One neutral dopant in a periodic cell with the undoped lattice, so the dopants form an ordered array, all of them substitutional, with no pairs, clusters or compensating defects. It doesn't show whether so much can be dissolved, or how much of it would be active in a real sample. In particular, one neutral dopant can't form a negative DX centre by taking another's electron.", "formula": "Zn47O48Si", "nearest_dopants_apart_ang": 10.4, "vectors_ang": [[0.0, 0.0, -10.423], [-9.706, -5.604, 0.0], [-9.706, 5.604, 0.0]]}, "structure": {"method": "r²SCAN in VASP 6.6.1 (our patched build), on a k-mesh of 3×3×3, through Γ, with our own optimiser. PBEsol first relaxed 6 starts with no symmetry in a cell of 72 atoms: the dopant on its site, with its neighbours moved out or in, with a bond broken in either of two ways, and shaken. r²SCAN then relaxed the lowest few there, each with the symmetry that it nearly had, and the best once more with no symmetry and a bond stretched. That search was repeated in a cell of 32 atoms, where free electrons cost more, and its best form, if new, was tried too. The lowest, and up to five others that might be lower at this concentration, were then relaxed in this cell. A form with less symmetry is taken only if it's lower by about 0.03 eV. In r²SCAN, a dopant whose valence differs from the replaced atom's began with a moment, and unless one is given lost it, or was lower without it. A hybrid's own relaxation, which wasn't run, might trap a carrier that this leaves free.", "known_error": "The search can miss a lower form for a dopant with two or more spare electrons. ", "site": "Zn site, beside 4 O", "point_group": "3m", "keeps_the_site's_symmetry": true, "dopant's_move_ang": 0.02, "bonds_ang": ["O 1.661", "O 1.661", "O 1.661", "O 1.662"], "the_replaced_atom's_bonds_ang": ["O 1.971", "O 1.971", "O 1.971", "O 1.978"], "atoms_near_the_dopant_ang": ["Si 0.000 0.000 0.000", "O -1.360 -0.785 -0.544", "O 0.000 1.570 -0.544", "O 1.359 -0.785 -0.544", "O 0.000 0.000 1.662", "Zn -1.656 -0.956 2.596", "Zn 0.000 1.912 2.596", "Zn 1.656 -0.956 2.596", "Zn -1.610 -0.930 -2.656", "Zn 0.000 1.859 -2.656", "Zn 1.610 -0.930 -2.656", "O 0.000 0.000 -3.245", "Zn -3.261 0.034 -0.004", "Zn 1.602 -2.841 -0.004", "Zn -1.602 -2.841 -0.004", "Zn 1.660 2.808 -0.004", "Zn -1.660 2.808 -0.004", "Zn 3.261 0.034 -0.004", "O -3.219 0.007 1.949", "O 1.604 -2.791 1.949", "O -1.604 -2.791 1.949", "O 1.615 2.784 1.949", "O -1.615 2.784 1.949", "O 3.219 0.007 1.949", "O 0.000 -3.730 -0.663", "O 3.230 1.865 -0.663", "O -3.230 1.865 -0.663"]}, "lattice_strain": {"method": "r²SCAN in VASP 6.6.1 (our patched build): the doped cell's stress, less the undoped cell's and corrected for the plane waves' cutoff and the forces left on its atoms, over the host's stiffness. This is the strain that would free the cell, to first order, averaged over the dopant's orientations. It includes the free carriers' own effect. The bands below are at the undoped lattice, and the gap's further change is the undoped host's under this strain, in r²SCAN.", "known_error": "Against measured lattices, for 17 dopants in Si, Ge, diamond, GaAs, GaSb and two oxides, the median error in the strain over the dopants' density was 0.25 Å³, or 9%, with every sign right, which passed our check. In those oxides, Nb's in SrTiO₃ was 1% too large, and Sn's in In₂O₃ 37% too small. It has no layered host.", "mean_linear_strain_percent": 0.095, "by_axis_percent": {"across c": 0.006, "along c": 0.272}, "linear_strain_over_the_dopants'_density_ang3": 1.08, "gap's_further_change_eV": -0.008}, "bands": {"method": "Each method is a self-consistent run in VASP 6.6.1 (our patched build) on the structure above, with a Gaussian smearing of 0.08 eV and no spin–orbit coupling. Our own script unfolds its orbitals by projecting them on the host's Bloch states. A doped cell's band edge is where most of the weight of the host's edge state has gone, so the dopant's own states may lie in the gap beyond it. Where the dopant splits degenerate states, an edge or valley is the mean of those that fold onto one k-point of the cell. Changes are from the same cell with no dopant, and an edge's own shift is against the mean potential at the cores of the host's atoms beyond the dopant's neighbours. A share on an atom is that of the weight within all the atoms' spheres. Carriers count as free where over half of their orbital (or 35%, if that gives a whole number of them) lies on the host's few states nearest the edge, or nearly all on its nearest dozen, and the edge itself holds some. Two filled orbitals that share one such state evenly count as one. The plane waves reach 430 eV, with the PAW files O_GW, Si_GW and Zn_GW. The undoped host's Fermi surface for that many carriers comes from fine k-meshes of its primitive cell, in the same method, at 0 K, and gives the rigid bands' values. The unfolded band's shift and slope at one pair of k-points then give the values with the dopant, and those with the same carriers in a uniform background in its place. Those points lie away from the array's Bragg planes, on HSE06's surface for the nearest of 0.5, 1, 2 or 3 carriers in the cell. An ordered array also slows an orbital just by mixing in the host's states that it folds nearby, as a random alloy wouldn't. So the slope is divided by that which the same mixture of up to 14 of the nearest would have in the rigid bands. The Fermi level and the edges keep the array's repulsion between those states, except among nearly level ones, whose mean is taken. The optical mass is ne²/ε₀ωp², with ωp unscreened, so a measured plasma edge lies lower by about √ε∞. It has no enhancement by phonons. None of these functionals has the carriers' dynamical screening, which narrows a real doped crystal's gap, and only the hybrid has part of their exchange. The absorption edge is the lowest vertical transition that the carriers don't block, whether or not it's allowed, with no excitons or band tails. The band that holds no carriers is taken to shift as its edge does. The array folds host states near the conduction edge onto each other, and the dopant's self-consistent potential mixes them. The scattering potential is the root-mean-square matrix element between those that first become nearly level, about 1.05 eV from the edge and 0.60 Å⁻¹ apart, times the cell's volume. Where a second band is nearly level at the same wavevector, the mean includes the element with it too, which may be zero by symmetry. In the Born approximation the rate of scattering between them goes as its square. It isn't a mobility, and says nothing of scattering between other states. It's left out where the dopant mixes them strongly with further levels.", "known_error": "The masses missed our check against measured plasma energies: for 10 pairs of host and dopant, HSE06's median error was 32%, and the meta-GGAs' 19 to 34%. In HSE06, Mo in In₂O₃ got no mass, and counts as a miss. P in Ge was within 1%, Sn in In₂O₃ about 10% too light, C in GaAs 45% too heavy, and Nb in SrTiO₃ 65% too light. Two labs' masses for Al in ZnO themselves differ by a factor of 1.8. The rise of the absorption edge, or of the Fermi level over the valence edge, missed our check: for 10 donors in oxides and GaN, HSE06's was always above the measured one, by a median of 0.24 eV, or 82%, and the meta-GGAs' by 0.23 to 0.29 eV. It had the right order in 39 of the 41 pairs of one lab's samples that differ by over 0.05 eV. The gap's narrowing by carriers missed our check: for Si in β-Ga₂O₃ and Zn in GaAs, HSE06 gave only about 12% of that inferred from measurements, and the meta-GGAs about 5%. In our tests on F in ZnO and Al in Si, a cutoff of 620 eV with finer grids moved the meta-GGAs' change of gap, Fermi level and mass by at most 1%. For Al in 54 atoms of Si, a finer k-mesh moved HSE06's by 3%, 1% and under 1%. The array's shape matters. For 147 dopants in two shapes of cell, scaled to one concentration, r²SCAN's change of gap differed by a median of 0.012 eV (28% of it), and for one in ten by over 0.04 eV, or more than its own size. Between two shapes of cell, for 120 donors and acceptors in r²SCAN, the dopant's effect on the Fermi level differed by a median of 0.006 eV (2% of its depth), and for one in ten by over 0.04 eV (9%). Its effect on the mass differed by under 4% of the mass for nine in ten.", "HSE06, a screened hybrid": {"k_mesh": "2×2×2, shifted off Γ", "spin": "It was run without spin.", "outcome": "Each dopant gives 2 free electrons to the host's conduction band, or 1.8×10²¹ cm⁻³.", "undoped_gap_eV": 2.513, "gap_change_eV": -0.219, "conduction_edge": {"shift_eV": -0.248, "weight_kept_percent": 98, "on_the_dopant_percent": 0.7}, "valence_edge": {"shift_eV": -0.029, "weight_kept_percent": 86, "on_the_dopant_percent": 0.0}, "free_electrons": {"with_the_dopant": {"fermi_level_above_the_conduction_edge_eV": 1.49, "fermi_level_above_the_valence_edge_eV": 3.784, "absorption_edge's_rise_eV": 1.453, "optical_mass_in_electron_masses": 0.484, "unscreened_plasma_energy_eV": 2.24}, "undoped_in_a_uniform_background": {"gap_change_eV": -0.192, "fermi_level_above_the_conduction_edge_eV": 1.507, "absorption_edge's_rise_eV": 1.497, "optical_mass_in_electron_masses": 0.479, "unscreened_plasma_energy_eV": 2.25}, "undoped_with_rigid_bands": {"fermi_level_above_the_conduction_edge_eV": 1.443, "absorption_edge's_rise_eV": 1.626, "optical_mass_in_electron_masses": 0.494, "optical_mass_by_axis": {"across c": 0.5, "along c": 0.481}, "unscreened_plasma_energy_eV": 2.22, "states_at_the_fermi_level_per_eV_cm3": 2.5e+21}}, "band_at_the_fermi_surface": {"slope_over_the_undoped_band's": 1.02, "with_only_the_seven_nearest_put_down_to_the_array": 1.02, "with_the_array's_own_slowing": 1.01, "weight_kept_percent": 97, "on_the_dopant_percent": 0.5, "mostly_in_its_shell": "s", "on_the_replaced_atom_when_undoped_percent": 0.9}, "scattering_potential_for_electrons_eV_ang3": 44.0}, "r²SCAN, a meta-GGA": {"k_mesh": "3×3×3, through Γ", "spin": "It was run without spin.", "outcome": "Each dopant gives 2 free electrons to the host's conduction band, or 1.8×10²¹ cm⁻³.", "undoped_gap_eV": 1.232, "gap_change_eV": -0.066, "conduction_edge": {"shift_eV": -0.089, "weight_kept_percent": 98, "on_the_dopant_percent": 0.7}, "valence_edge": {"shift_eV": -0.023, "weight_kept_percent": 85, "on_the_dopant_percent": 0.0}, "free_electrons": {"with_the_dopant": {"fermi_level_above_the_conduction_edge_eV": 1.459, "fermi_level_above_the_valence_edge_eV": 2.625, "absorption_edge's_rise_eV": 1.567, "optical_mass_in_electron_masses": 0.528, "unscreened_plasma_energy_eV": 2.15}, "undoped_in_a_uniform_background": {"gap_change_eV": -0.037, "fermi_level_above_the_conduction_edge_eV": 1.481, "absorption_edge's_rise_eV": 1.618, "optical_mass_in_electron_masses": 0.522, "unscreened_plasma_energy_eV": 2.16}, "undoped_with_rigid_bands": {"fermi_level_above_the_conduction_edge_eV": 1.471, "absorption_edge's_rise_eV": 1.645, "optical_mass_in_electron_masses": 0.523, "optical_mass_by_axis": {"across c": 0.53, "along c": 0.509}, "unscreened_plasma_energy_eV": 2.16, "states_at_the_fermi_level_per_eV_cm3": 2.6e+21}, "rigid_bands'_change_with_spin_orbit_coupling": {"fermi_level's_depth_eV": 0.0, "optical_mass_percent": 0}}, "band_at_the_fermi_surface": {"slope_over_the_undoped_band's": 0.99, "with_only_the_seven_nearest_put_down_to_the_array": 0.99, "with_the_array's_own_slowing": 0.99, "weight_kept_percent": 97, "on_the_dopant_percent": 0.5, "on_the_replaced_atom_when_undoped_percent": 0.9}, "scattering_potential_for_electrons_eV_ang3": 23.0}, "TASK, a meta-GGA made for band gaps": {"k_mesh": "3×3×3, through Γ", "spin": "It was run without spin.", "outcome": "Each dopant gives 2 free electrons to the host's conduction band, or 1.8×10²¹ cm⁻³.", "undoped_gap_eV": 2.066, "gap_change_eV": -0.123, "conduction_edge": {"shift_eV": -0.14, "weight_kept_percent": 98, "on_the_dopant_percent": 0.7}, "valence_edge": {"shift_eV": -0.017, "weight_kept_percent": 85, "on_the_dopant_percent": 0.0}, "free_electrons": {"with_the_dopant": {"fermi_level_above_the_conduction_edge_eV": 1.398, "fermi_level_above_the_valence_edge_eV": 3.341, "absorption_edge's_rise_eV": 1.455, "optical_mass_in_electron_masses": 0.509, "unscreened_plasma_energy_eV": 2.19}, "undoped_in_a_uniform_background": {"gap_change_eV": -0.093, "fermi_level_above_the_conduction_edge_eV": 1.419, "absorption_edge's_rise_eV": 1.505, "optical_mass_in_electron_masses": 0.503, "unscreened_plasma_energy_eV": 2.2}, "undoped_with_rigid_bands": {"fermi_level_above_the_conduction_edge_eV": 1.4, "absorption_edge's_rise_eV": 1.58, "optical_mass_in_electron_masses": 0.505, "optical_mass_by_axis": {"across c": 0.513, "along c": 0.491}, "unscreened_plasma_energy_eV": 2.19, "states_at_the_fermi_level_per_eV_cm3": 2.5e+21}}, "band_at_the_fermi_surface": {"slope_over_the_undoped_band's": 0.99, "with_only_the_seven_nearest_put_down_to_the_array": 0.99, "with_the_array's_own_slowing": 0.99, "weight_kept_percent": 97, "on_the_dopant_percent": 0.5, "on_the_replaced_atom_when_undoped_percent": 0.9}, "scattering_potential_for_electrons_eV_ang3": 31.0}, "LAK, a meta-GGA made for gaps and bonding": {"k_mesh": "3×3×3, through Γ", "spin": "It was run without spin.", "outcome": "Each dopant gives 2 free electrons to the host's conduction band, or 1.8×10²¹ cm⁻³.", "undoped_gap_eV": 1.462, "gap_change_eV": -0.057, "conduction_edge": {"shift_eV": -0.079, "weight_kept_percent": 98, "on_the_dopant_percent": 0.7}, "valence_edge": {"shift_eV": -0.022, "weight_kept_percent": 85, "on_the_dopant_percent": 0.0}, "free_electrons": {"with_the_dopant": {"fermi_level_above_the_conduction_edge_eV": 1.423, "fermi_level_above_the_valence_edge_eV": 2.828, "absorption_edge's_rise_eV": 1.54, "optical_mass_in_electron_masses": 0.526, "unscreened_plasma_energy_eV": 2.15}, "undoped_in_a_uniform_background": {"gap_change_eV": -0.015, "fermi_level_above_the_conduction_edge_eV": 1.442, "absorption_edge's_rise_eV": 1.601, "optical_mass_in_electron_masses": 0.519, "unscreened_plasma_energy_eV": 2.16}, "undoped_with_rigid_bands": {"fermi_level_above_the_conduction_edge_eV": 1.437, "absorption_edge's_rise_eV": 1.611, "optical_mass_in_electron_masses": 0.52, "optical_mass_by_axis": {"across c": 0.526, "along c": 0.508}, "unscreened_plasma_energy_eV": 2.16, "states_at_the_fermi_level_per_eV_cm3": 2.6e+21}}, "band_at_the_fermi_surface": {"slope_over_the_undoped_band's": 0.99, "with_only_the_seven_nearest_put_down_to_the_array": 0.99, "with_the_array's_own_slowing": 0.99, "weight_kept_percent": 97, "on_the_dopant_percent": 0.5, "on_the_replaced_atom_when_undoped_percent": 0.9}, "scattering_potential_for_electrons_eV_ang3": 30.0}, "agreement": "The methods agree on the number of free carriers. At the undoped lattice the gap narrows in HSE06, r²SCAN, TASK and LAK. Against the rigid bands', the optical mass changes by no more than 8% in HSE06, r²SCAN, TASK and LAK."}, "run_times": ["PBEsol relaxation of a doped cell in VASP, 12 runs (32 to 72 atoms): 100 to 1,597 s each on 8 vCPUs (AMD EPYC, Intel Xeon).", "r²SCAN relaxation of a doped cell in VASP, 6 runs (32 to 96 atoms): 1,709 to 2,721 s each on 32 vCPUs (AMD EPYC, Intel Xeon).", "r²SCAN relaxation of a doped cell in VASP, 4 runs (32 atoms): 784 to 2,839 s each on 16 vCPUs (AMD EPYC, Intel Xeon).", "r²SCAN bands of the doped cell in VASP (96 atoms): 872 s on 32 vCPUs (AMD EPYC).", "r²SCAN bands of the undoped cell in VASP (96 atoms): 672 s on 32 vCPUs (AMD EPYC).", "r²SCAN bands of the undoped cell with carriers in a uniform background in VASP (96 atoms): 1,042 s on 32 vCPUs (AMD EPYC).", "TASK bands of the doped cell in VASP (96 atoms): 971 s on 32 vCPUs (AMD EPYC).", "TASK bands of the undoped cell in VASP (96 atoms): 1,101 s on 32 vCPUs (AMD EPYC).", "TASK bands of the undoped cell with carriers in a uniform background in VASP (96 atoms): 1,114 s on 32 vCPUs (AMD EPYC).", "LAK bands of the doped cell in VASP (96 atoms): 1,161 s on 32 vCPUs (AMD EPYC).", "LAK bands of the undoped cell in VASP (96 atoms): 741 s on 32 vCPUs (AMD EPYC).", "LAK bands of the undoped cell with carriers in a uniform background in VASP (96 atoms): 1,429 s on 32 vCPUs (AMD EPYC).", "HSE06 bands of the doped cell in VASP (96 atoms): 8,727 s on 32 vCPUs (AMD EPYC).", "HSE06 bands of the undoped cell in VASP (96 atoms): 9,246 s on 32 vCPUs (AMD EPYC).", "HSE06 bands of the undoped cell with carriers in a uniform background in VASP (96 atoms): 7,851 s on 32 vCPUs (AMD EPYC).", "r²SCAN stress of the doped cell in VASP (96 atoms): 1,225 s on 32 vCPUs (Intel Xeon).", "r²SCAN stress of the undoped cell in VASP (96 atoms): 1,824 s on 32 vCPUs (AMD EPYC)."]}